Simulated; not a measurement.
{"formula": "GaMo4Se8", "space_group": "Imm2", "property": "band gap", "method": {"name": "HSE06, without phonons or spin–orbit coupling", "program": "dft", "known_error": "We have no test on such magnets, and in our tests on 44 magnetic insulators of 3d metals HSE06 missed the measured gap by 0.7 eV on average."}, "notes": ["An atomic sphere holds only a third to three quarters of a 4d or 5d ion's spin.", "Coordinates of k are in the reciprocal axes of the conventional cell.", "The remaining notes are on the crystal's structure and ground state.", "r²SCAN can choose the wrong magnetic order, or give one to a crystal that really has none."], "caution": "Some of these results are doubtful; see the notes after them.", "values": {"band_gap_eV": 0.9, "gap_type": "direct", "valence_top_at": "zone-boundary point k = (0.5, 0.5, 0)", "conduction_bottom_at": "zone-boundary point k = (0.5, 0.5, 0)", "least_direct_gap_eV": 0.9, "sizes_of_the_largest_moments_within_atomic_spheres_μB": {"Mo": 0.23}}, "structure": {"cell": {"a": 7.187, "b": 7.306, "c": 10.259}, "sites": [["Ga", "2a", 0, 0, 0], ["Mo", "4c", 0.192, 0, 0.4008], ["Mo", "4d", 0, 0.2016, 0.6029], ["Se", "4c", 0.2682, 0, 0.636], ["Se", "4c", 0.2717, 0, 0.1389], ["Se", "4d", 0, 0.2724, 0.8663], ["Se", "4d", 0, 0.2754, 0.3685]], "relaxed_in": "r²SCAN", "starting_structure": "a measured one from the Crystallography Open Database"}, "ground_state": {"method": "r²SCAN", "program": "dft", "energy_above_hull_meV_per_atom": 15, "band_gap_eV": 0.29, "magnetic_order": "ferromagnetic", "kind_of_order_is_decided_in_this_method": false}, "notes_on_the_results": {"notes": ["Both edges belong to the minority spin.", "The conduction bands are as low at the zone-boundary point k = (0.5, 0.5, 0.5), to within 0.01 eV.", "HSE06 can hold up moments and open a false gap in a compound of a 4d or 5d metal that is really a metal, as many ruthenates and molybdates are.", "The remaining notes are on the crystal's structure and ground state.", "The magnetic order is undecided, since the lowest states are too close to rank with confidence.", "The gap depends on the order: in r²SCAN and on the same k-points, another state, with opposed spins and no net moment, has a gap that is 0.07 eV wider."]}, "run_times": {"this_property": ["HSE06 single point with band energies, 2 runs (13 atoms, 3×3×3 k-mesh, spin-polarised): 1.7 min (bands at 5 k-points) and 1.7 min (bands at 6 k-points) on 16 vCPUs (AMD EPYC).", "PBEsol+U single point, 2 runs (13 atoms, 2×2×2 k-mesh, spin-polarised): 11 to 13 s each on 4 vCPUs (AMD EPYC).", "PBEsol+U search for the lowest filling of the orbitals (13 atoms, 2×2×2 k-mesh, spin-polarised, light settings): 3.1 min on 4 vCPUs (AMD EPYC).", "HSE06 single point with band energies (13 atoms, 3×3×3 k-mesh, bands at 6 k-points, spin-polarised): 4.2 min on 16 vCPUs (AMD EPYC).", "Together these used 2.2 vCPU-hours."]}}